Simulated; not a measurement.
{"formula": "HfO2", "space_group": "Pnma", "property": "point defect", "of": {"defect": "interstitial Li"}, "method": {"name": "HSE06 supercell at one k-point, with the atoms held where r²SCAN left them after a search in PBEsol, and corrected for its size", "program": "VASP 6.6.1, with our DFT code for the band gap and the permittivities, and pydefect 0.10.1 for the correction"}, "notes": ["Charges from +1 to −1 were calculated, in a supercell of 96 atoms whose images lie 10.8 Å apart. There, at one mean-value k-point, away from Γ, VASP relaxed eight defect structures with PBEsol, and then, with r²SCAN, the best at each charge that the defect held. A relaxation stops, often at its first step in the second functional, once it is predicted to gain under 4 meV more in the first or 8 meV in the second, and that gain is counted. One that runs out of steps may have up to 50 meV left. The size correction (after Kumagai and Oba) uses a static permittivity of 25 to 27 by axis.", "Only its likeliest places were calculated, so a lower one may have been missed. Only the nearest neighbours are listed, so longer bonds may be left out.", "The remaining notes are on the crystal's structure and ground state.", "The gap in r²SCAN is typically 20 to 30% too narrow, by our tests."], "caution": "Some of these results are doubtful; see the notes after them.", "structure": {"cell": {"a": 5.541, "b": 3.317, "c": 6.468}, "sites": [["Hf", "4c", 0.2479, 0.25, 0.109], ["O", "4c", 0.3602, 0.25, 0.4244], ["O", "4c", 0.4775, 0.25, 0.8404]], "relaxed_in": "r²SCAN", "starting_structure": "a calculated one from the Materials Project"}, "values": {"host_band_gap_eV": 4.98, "stable_charges": [1, 0], "transition_levels": [{"charges": "+1/0", "above_valence_band_eV": 4.96, "below_conduction_band_eV": 0.02, "kind": "shallow donor"}]}, "ground_state": {"method": "r²SCAN", "program": "our DFT code", "energy_above_hull_meV_per_atom": 116, "magnetic_order": "none"}, "notes_on_the_results": {"notes": ["VASP then ran HSE06 on two of the defect's structures and on the perfect cell, with the atoms held. Those are the states that were stable in r²SCAN or might become so, and the hybrid hasn't tested any other charge. The valence-band top is the perfect cell's highest level, moved by r²SCAN's step from its k-point to the true top, and the gap of 5.0 eV is HSE06's by our DFT code. These values leave out spin–orbit coupling, which narrows the ground state's gap by 0.05 eV.", "As the Fermi level rises through the gap, the defect's charge goes from +1 to 0. (+1/0) is shallow: no deeper state of its electron was found, and a hydrogen-like model with a calculated band mass of 0.91 free-electron masses binds it by roughly 0.018 eV. No negative state was found to be stable in the gap.", "Counting from the valence-band top, the study from r²SCAN's energies, in the same gap, has (+1/0) shallow, about 0.018 eV from the conduction-band bottom by a hydrogen-like model.", "At a charge of +1, it has 4 O at 1.61 to 1.89 Å.", "In HSE06 some of the charge is in a band at a charge of 0, so that state is left out.", "These further numbers aren't settled. A state at a charge of 0 isn't counted, since some of the charge is in a band. If it is counted, then by HSE06's own states, at +1 and 0, (+1/0) lies 0.03 eV below the conduction-band bottom. The energy of so spread an electron depends on the cell. At its one k-point, the perfect crystal's lowest empty level lies 0.22 eV above the conduction-band bottom, and the electron gains up to 0.14 eV by exchange with itself.", "A shallow level's depth isn't the hybrid's own, since the model takes its mass and permittivity from the study in r²SCAN. HSE06 often makes so wide a gap too narrow, by a few tenths of an eV or, in the widest, by over 2 eV, so levels may lie further from one edge or both than is given, and one just inside the true gap may be missed.", "The remaining notes are on the crystal's structure and ground state.", "The crystal lies 116 meV per atom above another structure of this formula, a measured one (COD 1528988) in space group P2_1/c."], "on_the_method": {"known_error": "This sort of defect wasn't checked systematically, but donors' levels deeper than 0.1 eV were 0.3 eV from measured ones on average, and anion vacancies' 0.5 eV."}}, "run_times": {"this_property": ["Our DFT code, r²SCAN single point (12 atoms, 72 k-points): 4 s on 4 vCPUs (Intel Xeon 6975P-C).", "Our DFT code, HSE06 single point (12 atoms, 54 k-points): 21 s on 16 vCPUs (AMD EPYC).", "Our DFT code, r²SCAN single point with band energies (12 atoms, 250 k-points, bands at 4 k-points): 8 s on 4 vCPUs (AMD EPYC 9R45).", "Our DFT code, r²SCAN DFPT Γ-point phonons, permittivity and Born charges with their ground state (12 atoms, 72 k-points, further k-points of its own for the field's response): 21 s on 16 vCPUs (AMD EPYC).", "pydefect, finite-size charge corrections, 10 runs: 2 to 3 s each on 4 vCPUs, summing to 25 s.", "Its runs, timed or not, include those on the perfect crystal, and the semilocal search for the defect's structures."]}}